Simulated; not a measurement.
{"reaction": "[Ga(SH)3]2 → 2 Ga(SH)3", "what": "Splitting the dimer of tris(sulfanyl)gallium, in the gas", "ligands": {"SH": "sulfanyl"}, "about": "Each species is calculated as one uncharged molecule in vacuum, in its lowest form found, whatever its form in a real solid, liquid or vapour. Molecules are chosen to fill series, and some have never been made.", "series": ["Splitting the dimer of M(SH)3, in the gas", "Splitting the dimer of GaZ3, in the gas"], "method": {"program": "The DFT code, in Gaussian basis sets, with all electrons and scalar relativity (X2C).", "structures": "Shapes, conformers and spins were searched with the learned potential OrbMol-v2. The lowest few of each spin were then relaxed in PBE0-D3(BJ), which also gave the harmonic vibrations. That used x2c-TZVPPall on C and H, and the energies' basis on other atoms.", "energies": "Single points on those structures, each with a search for lower electronic states, in x2c-TZVPPall (quadruple zeta from K on) with added diffuse functions, and with no counterpoise correction. Open shells are unrestricted, and so is a singlet where that lowers it. Each species has the spin that is lowest in ωB97M-V, which is the main method. ωB97M(2) is a double hybrid.", "CCSD(T)": "On restricted Hartree–Fock orbitals, in x2c-TZVPPall, plus MP2's change on going to x2c-QZVPPall with added diffuse functions. Hf to Hg instead have cc-pwCVTZ-PP and cc-pwCVQZ-PP, with core potentials. The valence is correlated, with any shells just under it, and the rest is frozen. It isn't extrapolated to a complete basis.", "thermal_terms": "An ideal gas at 1 bar, of rigid rotors with PBE0-D3(BJ)'s unscaled harmonic vibrations. The entropy of modes under about 100 cm⁻¹ is damped by Grimme's formula. Only one conformer counts, so entropies and free energies of floppy molecules are rough. All the methods share these terms, and the spin–orbit shift.", "charges_and_bond_orders": "Intrinsic charges and spin populations come from the DFT code's own form of intrinsic atomic orbitals, and bond orders are Wiberg–Mayer indices in similar orbitals.", "spin_orbit_coupling": "Only degenerate radicals' first-order lowering is counted, from their PBE0 orbitals, or for a free atom from the DFT code's built-in PBE atom."}, "check_against_measurements": "This reaction counts as unchecked, as the check had too few cases like it. On 20 measured enthalpies of splitting dimers (halides of Li, Na, K, Al, Ga, In, Sn and Fe, and Al2Me6), ωB97M-V is off by a mean of 5 kJ/mol (3.1%), and passes the marks that were set beforehand.", "check_of_the_search": "Of 139 random reactions that were searched again, with 2.5 times the effort and other random starts, 0 of 263 species and 2 of 32 saddles came out over 4 kJ/mol lower. The largest fall in a barrier was 41 kJ/mol (13%). The reaction enthalpies moved by a mean of 0.1 kJ/mol (0.04%). That leaves out 1 whose repeat hadn't ended.", "products_less_reactants": {"enthalpy_at_298_K_kJ_per_mol": {"ωB97M-V": 88.3, "PBE0-D3(BJ)": 100.2, "r²SCAN-D4": 91.0, "ωB97M(2)": 90.6, "CCSD(T)": 89.3}, "agreement": "The 5 values agree on its sign. They span 12 kJ/mol, or 13% of ωB97M-V's.", "its_parts_kJ_per_mol": {"ωB97M-V electronic energy": 93.6, "spin–orbit shift": 0.0, "PBE0-D3(BJ) zero-point energy": -4.4, "heating to 298 K": -0.9}, "PBE0-D3(BJ)_entropy_at_298_K_J_per_mol_K": 170, "ωB97M-V_Gibbs_energy_at_1_bar_kJ_per_mol": {"298 K": 38, "500 K": 0, "700 K": -37}, "D3(BJ)_dispersion's_part_of_PBE0's_value_kJ_per_mol": 28.7}, "ceilings_on_the_rate": {"method": "A rough ceiling, as no path was searched: the equilibrium constant, times the rate at which the two products would rejoin if every collision of hard spheres 5 Å across did so, and at most kT/h. A barrier to rejoining, a change of spin or the need to line up makes the real rate lower, perhaps by powers of ten. It's the forward rate alone, in the high-pressure limit, so a small molecule at a reactor's pressure can be far slower, and a surface far faster. The rates aren't checked against measurements, and an error of 10 kJ/mol changes one 8-fold at 300 °C. The methods share their entropies, whose error can be tenfold too, and isn't in the spread.", "200 °C": {"log10_of_the_rate_per_s": {"ωB97M-V": 8.8, "PBE0-D3(BJ)": 7.5, "r²SCAN-D4": 8.5, "ωB97M(2)": 8.5, "CCSD(T)": 8.7}, "spread_across_methods_in_powers_of_ten": 1.3, "in_ωB97M-V": {"set_by": "the products' parting", "ΔH_kJ_per_mol": 86, "log10_of_the_prefactor_of_exp(−ΔH/RT)_per_s": 18.2}}, "300 °C": {"log10_of_the_rate_per_s": {"ωB97M-V": 10.5, "PBE0-D3(BJ)": 9.4, "r²SCAN-D4": 10.3, "ωB97M(2)": 10.3, "CCSD(T)": 10.4}, "spread_across_methods_in_powers_of_ten": 1.1, "in_ωB97M-V": {"set_by": "the products' parting", "ΔH_kJ_per_mol": 84, "log10_of_the_prefactor_of_exp(−ΔH/RT)_per_s": 18.2}}, "400 °C": {"log10_of_the_rate_per_s": {"ωB97M-V": 11.8, "PBE0-D3(BJ)": 10.8, "r²SCAN-D4": 11.5, "ωB97M(2)": 11.6, "CCSD(T)": 11.7}, "spread_across_methods_in_powers_of_ten": 0.9, "in_ωB97M-V": {"set_by": "the products' parting", "ΔH_kJ_per_mol": 83, "log10_of_the_prefactor_of_exp(−ΔH/RT)_per_s": 18.2}}}, "species": [{"species": "[Ga(SH)3]2", "name": "tris(sulfanyl)gallium dimer", "formula": "H6Ga2S6", "spin": "singlet", "starts_relaxed": {"by the learned potential": 76, "by DFT, until clearly higher": 5}, "in_PBE0-D3(BJ)": {"bonds_to_the_centre": [{"ligand": "SH", "count": 3, "distances_Å": {"Ga–S": 2.215}, "bond_order": 0.97, "relaxed_force_constant_N_per_m": 195, "ligand's_intrinsic_charge_e": -0.21}, {"ligand": "SH", "count": 1, "binds": "bridging", "distances_Å": {"Ga–S": [2.386, 2.388]}, "sum_of_those_bonds'_orders": 1.24, "ligand's_intrinsic_charge_e": -0.05}, {"ligand": "SH", "count": 1, "distances_Å": {"Ga–S": 2.201}, "bond_order": 1.01, "relaxed_force_constant_N_per_m": 207, "ligand's_intrinsic_charge_e": -0.21}, {"ligand": "SH", "count": 1, "binds": "bridging", "distances_Å": {"Ga–S": [2.372, 2.409]}, "sum_of_those_bonds'_orders": 1.22, "ligand's_intrinsic_charge_e": -0.07}], "angles_degrees": {"S–Ga–S": [95, 102, 107, 109, 113, 126]}, "distance_between_the_centres_Å": 3.176, "bond_order_between_the_centres": 0.05, "centre's_charge_e": {"intrinsic": 0.47, "Bader": 1.33}, "dipole_moment_D": 1.86, "highest_filled_level_eV": -7.45, "orbital_gap_eV": 6.14, "zero_point_energy_kJ_per_mol": 153.4, "entropy_at_298_K_J_per_mol_K": 555, "strongest_harmonic_infrared_bands_[cm⁻¹,km/mol]": [[261, 56], [302, 40], [359, 58], [417, 22], [427, 71]], "atoms_Å": "Ga 0.000 0.000 0.000; S 0.077 -1.294 -1.796; H -0.838 -2.152 -1.316; S 0.346 -0.631 2.088; H 1.399 -1.398 1.761; S 1.352 1.851 -0.660; H 1.361 2.376 0.578; Ga -0.742 2.798 -1.307; S -1.118 2.378 -3.434; H -1.047 1.046 -3.250; S -0.836 4.804 -0.392; H -2.054 5.062 -0.896; S -2.036 1.217 -0.031; H -1.823 1.842 1.141"}}, {"species": "Ga(SH)3", "name": "tris(sulfanyl)gallium", "formula": "H3GaS3", "spin": "singlet", "starts_relaxed": {"by the learned potential": 32, "by DFT, until clearly higher": 4}, "in_PBE0-D3(BJ)": {"bonds_to_the_centre": [{"ligand": "SH", "count": 3, "distances_Å": {"Ga–S": 2.186}, "bond_order": 1.07, "relaxed_force_constant_N_per_m": 219, "ligand's_intrinsic_charge_e": -0.18}], "angles_degrees": {"S–Ga–S": [120]}, "centre's_charge_e": {"intrinsic": 0.55, "Bader": 1.28}, "dipole_moment_D": 0.01, "highest_filled_level_eV": -7.72, "orbital_gap_eV": 6.54, "zero_point_energy_kJ_per_mol": 74.5, "entropy_at_298_K_J_per_mol_K": 362, "strongest_harmonic_infrared_bands_[cm⁻¹,km/mol]": [[108, 13], [152, 29], [432, 115], [723, 10], [2708, 8]], "atoms_Å": "Ga 0.000 0.000 0.000; S 1.036 1.838 0.571; H 2.111 1.188 1.046; S 0.939 -1.939 0.365; H -0.089 -2.630 -0.155; S -1.973 0.102 -0.934; H -2.013 1.444 -0.902"}}], "notes_on_the_results": {"remarks": ["The dimer is bridged by 2 SH."]}, "run_times": ["search over shapes, conformers and spins, with the learned potential OrbMol-v2, 2 runs (7 to 14 atoms): 47 to 214 s each on 4 vCPUs (AMD EPYC).", "PBE0-D3(BJ) relaxations and vibrations, in the DFT code (14 atoms): 1,154 s on 8 vCPUs (AMD EPYC).", "single points in four functionals, with PBE0's charges and bond orders, in the DFT code (14 atoms): 160 s on 8 vCPUs (AMD EPYC).", "PBE0-D3(BJ) relaxations and vibrations, in the DFT code (7 atoms): 317 s on 4 vCPUs (AMD EPYC).", "single points in four functionals, with PBE0's charges and bond orders, in the DFT code (7 atoms): 72 s on 4 vCPUs (AMD EPYC).", "CCSD(T) in a triple-zeta basis, and MP2 in a quadruple-zeta one, in the DFT code (14 atoms): 272 s on 32 vCPUs (AMD EPYC).", "CCSD(T) in a triple-zeta basis, and MP2 in a quadruple-zeta one, in the DFT code (7 atoms): 25 s on 8 vCPUs (AMD EPYC)."]}